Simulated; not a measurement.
{"formula": "BaPdSi", "space_group": "P2_13", "property": "surface energy and work function", "of": {"face": "(1 1 1)", "terminations": ["Pd, with 3 Si at 0.23 Å beneath it as cut", "Ba, with Si at 0.48 Å beneath it as cut"]}, "method": {"name": "r²SCAN on a slab", "program": "dft", "known_error": "In our r²SCAN tests, work functions were 0.2 eV too low on average and up to 0.7 (37 faces of 16 crystals), and five elements' mean surface energies within 21% of measurement; compounds' are untested."}, "notes": ["The surface stress is rough: in our test on one face of a metal, it went from 0.8 to 1.9 N/m with the mesh and the thickness.", "The cut breaks 12.9 Ba–Si (3.38 to 3.52 Å), 7.7 Ba–Pd (3.45 Å) and 3.9 Pd–Si (2.40 Å) bonds per nm², for the two new faces together.", "The slab's two sides differ, so its energy and stress are their means, and any pair of numbers is in the order of the terminations.", "The slab is bare and stoichiometric. A learned potential (PET-OMat) chose its cut and starting positions, from which r²SCAN relaxed it, with its middle held. A reconstruction may have been missed, and no other thickness was tried."], "caution": "The crystal's structure or ground state is in some doubt; see the notes after the results.", "structure": {"cell": {"a": 6.702}, "sites": [["Ba", "4a", 0.1132, 0.1132, 0.1132], ["Pd", "4a", 0.845, 0.845, 0.845], ["Si", "4a", 0.4047, 0.4047, 0.4047]], "relaxed_in": "r²SCAN", "starting_structure": "a calculated one from the Materials Project", "slab": {"atoms": 36, "thickness_A": 11.6, "surface_cell": {"a": 9.48, "b": 9.48, "gamma": 60.0}}}, "values": {"mean_surface_energy_J_per_m2": 1.01, "work_function_eV": [3.67, 3.11], "mean_tensile_surface_stress_averaged_over_directions_N_per_m": 0.1, "outer_atoms_move_out_from_slab_middle_A": [{"Pd": 0.0}, {"Ba": -0.05}]}, "ground_state": {"method": "r²SCAN", "program": "dft", "energy_above_hull_meV_per_atom": 0, "magnetic_order": "none"}, "notes_on_the_results": {"notes": ["Another cut of this face gives 1.01 J/m², as the mean of its two sides.", "The remaining notes are on the crystal's structure and ground state.", "Learned potentials relaxed some other structures of this formula and put them higher, and DFT didn't calculate them, so one may still be lower."]}, "run_times": {"this_property": ["The learned potential PET-OMat, first guess at the structure, which DFT may not use (12 atoms): 9 s on 4 vCPUs (AMD EPYC).", "The learned potential PET-OMat, screening and relaxations of candidate slabs, 3 runs (at most 112 atoms): from 58 s (1 face) to 4.3 min (8 faces) on 16 vCPUs (AMD EPYC), summing to 6.7 min.", "r²SCAN relaxation in a fixed cell, 5 runs (cell with vacuum, 5 steps): from 25 s (36 atoms, 16 k-points) to 66 s (24 atoms, 36 k-points) on 16 vCPUs (AMD EPYC), summing to 4.1 min.", "r²SCAN single point, 7 runs: from 31 s (12 atoms, 810 k-points) to 65 s (36 atoms, 54 k-points, cell with vacuum) on 16 vCPUs (AMD EPYC), summing to 5.0 min.", "r²SCAN single point (12 atoms, 612 k-points): 3.0 min on 4 vCPUs (AMD EPYC).", "Together these used 4.4 vCPU-hours.", "These runs were for 5 cuts of its faces together."]}}